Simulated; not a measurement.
{"formula": "ZrH2Po", "space_group": "R3m", "property": "spin–orbit splittings at the band edges", "method": {"name": "r²SCAN with spin–orbit coupling", "program": "dft", "known_error": "In our tests on 11 semiconductors with no atom heavier than tellurium, r²SCAN's split-off energies were typically 5% under the measured ones (in Carrier and Wei, arXiv:cond-mat/0403409), while its gaps are usually too narrow, and its spin splittings have had only one test against measurement (Sakano et al., arXiv:1205.3005)."}, "notes": ["The bands, and so the gap, were made self-consistent with spin–orbit coupling, with no atom moved.", "Coordinates of k are in the reciprocal axes of the conventional cell.", "The remaining notes are on the crystal's structure and ground state.", "Nearly all the compounds of Po from which the hull is built are copies of like elements' compounds, so a missing competing phase is likelier than usual.", "The ground state's two gaps alone don't show whether spin–orbit coupling has inverted the bands.", "Without spin–orbit coupling, the gap in r²SCAN of a compound of Pb, Bi or Po can be far wider than the real one, as it is in PbTe and Bi₂Te₃.", "With spin–orbit coupling a gap in r²SCAN is usually too narrow, unless the bands are inverted, so it needn't be nearer the real one than the gap without."], "caution": "Some of these results are doubtful; see the notes after them.", "values": {"r²SCAN_gap_without_the_coupling_eV": 0.27, "r²SCAN_gap_with_the_coupling_eV": 0.06, "valence_top_at": "near k = (0.08, 0, 1.42)", "conduction_bottom_at": "near k = (0.12, 0.12, 1.5)", "valence_spin_splitting_meV": 390, "conduction_spin_splitting_meV": 63}, "structure": {"cell": {"a": 3.648, "c": 15.74}, "sites": [["Zr", "3a", 0, 0, 0], ["H", "3a", 0, 0, 0.3201], ["H", "3a", 0, 0, 0.6234], ["Po", "3a", 0, 0, 0.8006]], "relaxed_in": "r²SCAN", "starting_structure": "a guess, made by putting other elements into another crystal's structure, with its cell estimated from like compounds, by learned potentials and a fit to DFT's volumes"}, "ground_state": {"method": "r²SCAN", "program": "dft", "energy_above_hull_meV_per_atom": 6, "magnetic_order": "none"}, "notes_on_the_results": {"notes": ["In so narrow a gap the coupling may have inverted the bands, which this calculation doesn't check.", "Without the coupling, neither edge is a threefold level that lies clear of the other bands, so no split-off energy is given.", "Spins at the valence edge: the band's two branches lie 388 meV apart. The edge lies 0.162 Å⁻¹ from the zone-boundary point k = (0, 0, 1.5), where time reversal makes them meet, and 718 meV higher than the band there. That is more than the splitting, so the edge has been moved by something else, and no linear coefficient describes it. Close to that point the band's branches part by 2αk, with α of 3.69 eV Å across [0 0 1] and next to nothing along it, which doesn't count as the edge's.", "Spins at the conduction edge: the band's two branches lie 63 meV apart. The edge is a valley away from the k-points at which time reversal makes them meet, so it has no linear coefficient. Of such points the band comes nearest to the edge at Γ, 252 meV higher, near which its branches part by 2αk, with α of 1.08 eV Å across [0 0 1] and next to nothing along it."]}, "run_times": {"this_property": ["r²SCAN+SOC single point with band energies (4 atoms, 256 k-points, with a search for the band edges over many further k-points): 73 s on 4 vCPUs (Intel Xeon)."]}}